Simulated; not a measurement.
{"formula": "NaTlCeS3", "space_group": "P2_1/m", "property": "electric field gradients and quadrupole couplings", "method": {"name": "r²SCAN+rVV10", "program": "dft", "known_error": "In our tests on 74 crystals, 83 quadrupole couplings of various elements lay typically 10% from the measured ones, and within 25% four times in five, though small ones can be far off."}, "notes": ["The gradients are for atoms at rest. Vzz is the tensor's principal value of largest size. A coupling is the size of eQVzz/h, for the isotope's tabulated quadrupole moment Q (Stone, IAEA, INDC(NDS)-0833, 2021). A site's number counts its element's sites in the structure's order.", "Spin–orbit coupling is left out, which can move the gradients at and beside Tl and Ce. In our tests it moved some heavy elements' by next to nothing, and Bi's in Bi₂Se₃ by over half.", "We haven't compared a gradient at Tl with measurement, so the known error doesn't cover it.", "The remaining notes are on the crystal's structure and ground state.", "r²SCAN leaves the 4f electron of trivalent Ce at the Fermi level, which can make an insulator a metal. A partly filled 4f shell has several states in r²SCAN, and a calculation can end in one that is up to 0.1 eV per atom above the lowest.", "Without spin–orbit coupling, a narrow gap in r²SCAN+rVV10 of a compound of Sb, Te, Hg or Tl can be too wide as well as too narrow.", "With spin–orbit coupling a gap in r²SCAN+rVV10 is usually too narrow, so it needn't be nearer the real one than the gap without."], "caution": "The crystal's structure or ground state is in some doubt; see the notes after the results.", "structure": {"cell": {"a": 7.657, "b": 4.098, "c": 9.654, "beta": 93.34}, "sites": [["Na", "2e", 0.2319, 0.25, 0.4872], ["Tl", "2e", 0.9418, 0.25, 0.8377], ["Ce", "2e", 0.5775, 0.25, 0.189], ["S", "2e", 0.3119, 0.25, 0.979], ["S", "2e", 0.5697, 0.25, 0.6725], ["S", "2e", 0.8814, 0.25, 0.3317]], "relaxed_in": "r²SCAN+rVV10", "starting_structure": "a calculated one from the Alexandria database"}, "values": {"sites": {"Na": {"Vzz_1e21_V_per_m2": 0.24, "asymmetry": 0.0, "Vzz_axis": "at 70° to its shortest bond (to S)", "isotope": "23Na", "quadrupole_coupling_size_MHz": 0.611, "highest_NQR_line_MHz": 0.305}, "Tl": {"Vzz_1e21_V_per_m2": -7.0, "asymmetry": 0.47}, "Ce": {"Vzz_1e21_V_per_m2": null}, "S1": {"Vzz_1e21_V_per_m2": 1.7, "asymmetry": 0.21, "isotope": "33S", "quadrupole_coupling_size_MHz": 2.85, "highest_NQR_line_MHz": 1.43}, "S2": {"Vzz_1e21_V_per_m2": 1.86, "asymmetry": 0.05, "isotope": "33S", "quadrupole_coupling_size_MHz": 3.12, "highest_NQR_line_MHz": 1.56}, "S3": {"Vzz_1e21_V_per_m2": -2.99, "asymmetry": 0.69, "isotope": "33S", "quadrupole_coupling_size_MHz": 5.01, "highest_NQR_line_MHz": 2.7}}}, "ground_state": {"method": "r²SCAN+rVV10", "program": "dft", "energy_above_hull_meV_per_atom": 43, "magnetic_order": "none"}, "notes_on_the_results": {"notes": ["In 10²¹ V/m², Vzz comes out as +6.87 (asymmetry 0.26) at Ce. That isn't given as a value, since the f shell may be partly filled, and this calculation can't be relied on for which of its orbitals are filled.", "The remaining notes are on the crystal's structure and ground state.", "Its Ce comes out tetravalent, with no moment, which is doubtful in a compound without N, O, F or Cl: in our tests Ce was trivalent in all 30 such compounds that had a gap and a measured structure, though most of their formulas ask for that. So the real crystal, if it exists, may have moments on Ce, and then a narrower gap or none, whatever the method's usual error."]}, "run_times": {"this_property": ["r²SCAN+rVV10 single point with electric field gradients (12 atoms, 140 k-points): 22 s on 16 vCPUs (Intel Xeon)."]}}